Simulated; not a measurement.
{"property": "formation energy and charge levels of a defect in a 2D semiconductor or insulator", "host": "monolayer PtSe₂ (1T)", "formula": "PtSe2", "defect": "Ru on a site of Pt beside an adatom of H", "symbol": "Ru_Pt–H_ad", "series": ["Atoms on a site of Pt, beside an adatom of H, in monolayer PtSe₂, with what is put in changing", "Monolayers with Ru on the site of a cation beside H as an adatom, with the host changing"], "method": "Plane-wave PAW DFT in our DFT code, on a free-standing monolayer that repeats only in its plane, with no symmetry and no vibrations. r²SCAN+rVV10 made 117 rough relaxations in a cell of 36 sites at one k-point, from different sites, remade bonds, random moves and net spins, and from the lowest neutral shapes among 120 relaxations in a learned potential. The search had no starts from the learned potential PET-MAD. In 3,051 other cases its starts gave a neutral form over 0.1 eV (4% of a typical gap) below the other first starts' in 1.0%, and such a form of another defect in 2.4%. That test covered only neutral states. r²SCAN+rVV10 relaxed the lowest few at each charge in the main cell of 75 sites at Γ, and HSE06, which has no dispersion here, relaxed the lowest few of those, and each charge's shape at the next. r²SCAN+rVV10 also tried HSE06's lowest. rev-vdW-DF2 relaxed only r²SCAN+rVV10's lowest, or failing that HSE06's. Each of these three functionals has its own lattice, which is held. Forces were brought under 0.025 eV/Å. The charges from −2 to +2 were tried. The screened hybrid is a single point on HSE06's structure. It is r²SCAN with a share of exact exchange that follows the sheet's calculated screening, from 6% at short range to 100% at long range. Spin–orbit coupling is only in the values that name it, which are single points with any moment along the normal. Each listed charge's lowest state in the main cell was tested by our DFT code's search for lower electronic states. A charged cell is corrected to a lone defect by our own form of the dielectric-slab correction (after Komsa and others, Phys. Rev. X 4, 031044), with r²SCAN+rVV10's static polarisabilities and the far atoms' potentials.", "lab_check_and_known_error": "This kind missed its lab check for levels, sites and ionisation energies, and passed it for the type of doping. The levels were measured by tunnelling in Mo and W dichalcogenides on substrates, while these sheets are free, and are themselves uncertain by 0.1 to 0.35 eV. With spin–orbit shifts added, HSE06's one-electron levels missed 21 measured depths by 0.30 eV on average (14% of the gap, against a mark of 10%), mostly by being shallower, and ordered 87% of clearly different pairs rightly. Its charge transition levels missed 12 by 0.29 eV (15%), the screened hybrid's by 0.27 (14%), and both ordered only 55% rightly. HSE06 had the measured type of doping in 24 of 26 cases, and the site, shape or spin in 10 of 14, some of them measured on thicker crystals, and two hosts' ionisation energies missed by 3% on average. Before doubtful measurements were set aside those were 25 of 29, 10 of 15 and, for three hosts, 6%. No formation energy was checked against a measurement. In r²SCAN+rVV10, and mostly in Mo and W dichalcogenides, a cell about twice as large moved formation energies and levels by 0.02 eV on average (under 1% of the mean energy or gap), though a shallow carrier's can move by 0.2. In that functional VASP repeated 49 formation energies to 0.02 eV on average (0.7% of their mean size), and 99 levels to under 0.01 eV (0.3% of the gap). In 59 cases from across this kind, a search with three times the starts found an HSE06 state that was over 0.1 eV lower (4% of a typical gap) at 10 of 195 charges, by up to 0.85 eV, though at none in a Mo or W dichalcogenide.", "definitions": "A defect counts as named while its guests stay near their sites and no other atom leaves its own by most of a bond. Other defects of the same atoms, such as swaps, weren't searched in full. Charge transition levels are thermodynamic, between the lowest shapes and spins found at each charge, and include the weakly screened energy of charging a sheet in vacuum. Of the band gaps, only the screened hybrid's and G₀W₀'s have that energy too, so a level just beyond another method's edge (a negative depth) can be inside a free sheet's gap. The screened hybrid's depths can be a few tenths of an eV too large, as its gap is mostly wider than G₀W₀'s and lacks spin–orbit coupling. A substrate or a dielectric would narrow the gap, and make donors and acceptors shallower. A carrier spreads over the cell if its mean weight on the outer half of the atoms is over 60% of that on all. A charge that is only such a carrier isn't counted, and a method that doesn't hold a charge has no value for its levels. A defect that is positive at mid-gap acts as a donor, and one that is negative as an acceptor, while a neutral one may still be a deep trap. There two charges are given where a level lies within 0.1 eV, and a neutral defect's spread carrier counts as given up. The screening length is 2π times the in-plane polarisability. One-electron levels are Kohn–Sham eigenvalues above that method's valence band, aligned by the far atoms with no charge correction. They're among the ten bands on either side of the last filled one, less those that spread over the cell. Without spin or spin–orbit coupling each holds two electrons. HSE06's solid reservoirs have r²SCAN+rVV10's cells, which are scaled to its own minimum unless they hold layers, chains or molecules. In a limit that is rich in one of the host's elements, the monolayer sets the other's, and no further compound is considered. A method in which the monolayer is unstable against its elements has no such limits. Heights count from the bent sheet, and nearest atoms are in Å from the defect's middle, with z along the normal. Moments are Hirshfeld's. A small v is a vacancy.", "notes": ["HSE06 suits metals poorly, so its formation energies that rest on metallic Pt are less sure, though the levels don't rest on that. In HSE06, r²SCAN+rVV10 and rev-vdW-DF2 that metal has a cohesion of about 4.9, 6.1 and 5.9 eV an atom.", "HSE06 suits metals poorly, so its formation energies that rest on metallic Ru are less sure, though the levels don't rest on that. In HSE06, r²SCAN+rVV10 and rev-vdW-DF2 that metal has a cohesion of about 5.3, 6.7 and 7.2 eV an atom.", "Ru_Pt–H_ad(+2) fits the model of its charge poorly, so its correction is less sure.", "Ru_Pt–H_ad(+1) is counted, in r²SCAN+rVV10 and the runs that start from it, with another shape. There: One Ru lies 0.25 Å along the normal and 0.39 Å sideways from a site of Pt, with 5 Se at 2.33, 2.48 (×2) and 2.51 (×2) Å and 2 Pt at 3.34 Å. From it, that site's other neighbours are 1 Se at 3.28 Å. One H lies 1.24 Å beyond the sheet's outer plane of atoms, leaning from its nearest atom, with 1 Se at 1.48 Å. The sheet bends by 0.1 Å across the cell. The Ru and the H are 4.75 Å apart.", "Ru_Pt–H_ad(0) is counted, in r²SCAN+rVV10 and the runs that start from it, with another shape. There: One Ru lies 0.34 Å along the normal and 0.07 Å sideways from a site of Pt, with 1 H at 1.56 Å and 6 Se at 2.48, 2.50 (×2), 2.57 (×2) and 2.60 Å. One H lies 1.90 Å along the normal from a site of Pt, with 1 Ru at 1.56 Å. The Ru and the H are 1.56 Å apart.", "In r²SCAN+rVV10 the level to the charge -2 lies well inside the conduction band, and isn't listed.", "In HSE06 the charge +1 is stable over less than 0.15 eV, which is within the method's error."], "host_values": {"lattice_constants_Å": {"HSE06": [3.692], "r²SCAN+rVV10": [3.684], "rev-vdW-DF2": [3.719]}, "bonds_in_HSE06_Å": {"Pt–Se": [2.5]}, "band_gap_eV": {"HSE06": 1.98, "screened hybrid": 2.47, "r²SCAN+rVV10": 1.57, "rev-vdW-DF2": 1.3, "r²SCAN+rVV10 with spin–orbit coupling": 1.4, "G₀W₀ from r²SCAN, on HSE06's structure": 2.35}, "valence_band_from_the_vacuum_eV": {"HSE06": -6.13, "screened hybrid": -6.44, "r²SCAN+rVV10": -5.95, "rev-vdW-DF2": -5.86, "r²SCAN+rVV10 with spin–orbit coupling": -5.75}, "static_screening_length_in_r²SCAN+rVV10_Å": 45.9, "formation_energy_eV_per_formula_unit": {"HSE06": -1.55, "r²SCAN+rVV10": -1.06, "rev-vdW-DF2": -0.88}}, "formation_energy_when_neutral_eV": {"caution": "Some of these results are doubtful; see the notes after them.", "from hcp Ru, H₂ gas and fcc Pt": {"HSE06": 1.16, "r²SCAN+rVV10": 1.37, "rev-vdW-DF2": 1.4}, "on the two limits": "They are lower bounds, since a guest's own compounds with the host's elements may form first, which can raise them by several eV.", "Pt-rich, with Ru from hcp Ru and H from H₂ gas": {"HSE06": 1.16, "r²SCAN+rVV10": 1.37, "rev-vdW-DF2": 1.4}, "Se-rich, with Ru from hcp Ru and H from H₂ gas": {"HSE06": -0.39, "r²SCAN+rVV10": 0.3, "rev-vdW-DF2": 0.52}, "notes_on_the_results": {"caution": ["At the charge 0, r²SCAN+rVV10 has another shape or spin than HSE06, and rev-vdW-DF2 starts from that."]}}, "energy_to_part_it_into_its_two_neutral_defects_eV": {"HSE06": 0.95, "r²SCAN+rVV10": 0.78, "rev-vdW-DF2": 0.91}, "charge_with_the_Fermi_level_at_mid_gap": {"HSE06": "0 or -1", "screened hybrid": "0 or -1", "r²SCAN+rVV10": "0 or -1", "rev-vdW-DF2": "0 or -1"}, "charges_stable_within_the_gap": {"HSE06": [1, 0, -1], "screened hybrid": [1, 0, -1]}, "charge_transition_levels": [{"transition": "(+2/+1)", "caution": "Some of these results are doubtful; see the notes after them.", "from_the_vacuum_eV": {"HSE06": -6.71, "screened hybrid": -6.61, "r²SCAN+rVV10": -6.5, "rev-vdW-DF2": -6.32, "r²SCAN+rVV10 with spin–orbit coupling": -6.51}, "above_the_valence_band_eV": {"HSE06": -0.58, "screened hybrid": -0.17, "r²SCAN+rVV10": -0.55, "rev-vdW-DF2": -0.45, "r²SCAN+rVV10 with spin–orbit coupling": -0.75}, "below_the_conduction_band_eV": {"HSE06": 2.55, "screened hybrid": 2.64, "r²SCAN+rVV10": 2.12, "rev-vdW-DF2": 1.76, "r²SCAN+rVV10 with spin–orbit coupling": 2.15}, "notes_on_the_results": {"caution": ["At the charge +1, r²SCAN+rVV10 has another shape or spin than HSE06, and rev-vdW-DF2 starts from that."]}}, {"transition": "(+1/0)", "from_the_vacuum_eV": {"HSE06": -6.04, "screened hybrid": -5.92, "r²SCAN+rVV10": -5.89, "rev-vdW-DF2": -6.03, "r²SCAN+rVV10 with spin–orbit coupling": -5.9}, "above_the_valence_band_eV": {"HSE06": 0.1, "screened hybrid": 0.52, "r²SCAN+rVV10": 0.06, "rev-vdW-DF2": -0.17, "r²SCAN+rVV10 with spin–orbit coupling": -0.15}, "below_the_conduction_band_eV": {"HSE06": 1.88, "screened hybrid": 1.95, "r²SCAN+rVV10": 1.51, "rev-vdW-DF2": 1.47, "r²SCAN+rVV10 with spin–orbit coupling": 1.54}, "notes_on_the_results": {"caution": ["At the charge +1, r²SCAN+rVV10 has another shape or spin than HSE06, and rev-vdW-DF2 starts from that. At the charge 0, r²SCAN+rVV10 has another shape or spin than HSE06, and rev-vdW-DF2 starts from that."]}}, {"transition": "(0/-1)", "caution": "Some of these results are doubtful; see the notes after them.", "from_the_vacuum_eV": {"HSE06": -5.13, "screened hybrid": -5.2, "r²SCAN+rVV10": -5.13, "rev-vdW-DF2": -5.13, "r²SCAN+rVV10 with spin–orbit coupling": -5.11}, "above_the_valence_band_eV": {"HSE06": 1.0, "screened hybrid": 1.25, "r²SCAN+rVV10": 0.82, "rev-vdW-DF2": 0.73, "r²SCAN+rVV10 with spin–orbit coupling": 0.64}, "below_the_conduction_band_eV": {"HSE06": 0.98, "screened hybrid": 1.23, "r²SCAN+rVV10": 0.76, "rev-vdW-DF2": 0.57, "r²SCAN+rVV10 with spin–orbit coupling": 0.75}, "notes_on_the_results": {"caution": ["At the charge 0, r²SCAN+rVV10 has another shape or spin than HSE06, and rev-vdW-DF2 starts from that."]}}], "agreement_of_the_methods": "HSE06, r²SCAN+rVV10 and rev-vdW-DF2 agree on the sign of the formation energy from the elements, and span 0.24 eV, or 17% of the largest. HSE06, screened hybrid, r²SCAN+rVV10 and rev-vdW-DF2 agree on its charge at mid-gap, though a level lies close to there. From the vacuum, the 4 functionals' (+2/+1) levels span 0.39 eV, or 20% of HSE06's gap. From the vacuum, the 4 functionals' (+1/0) levels span 0.15 eV, or 8% of HSE06's gap. From the vacuum, the 4 functionals' (0/-1) levels span 0.07 eV, or 4% of HSE06's gap.", "states": [{"charge": 2, "method": "HSE06", "net_spin_μB": 1, "structure": "One Ru lies 0.33 Å along the normal and 0.67 Å sideways from a site of Pt, with 5 Se at 2.30, 2.45 (×2) and 2.49 (×2) Å and 2 Pt at 3.06 Å. From it, that site's other neighbours are 1 Se at 3.62 Å. One H lies 1.24 Å beyond the sheet's outer plane of atoms, leaning from its nearest atom, with 1 Se at 1.48 Å. The sheet bends by 0.2 Å across the cell. The Ru and the H are 5.10 Å apart.", "largest_moments_μB": ["Ru 0.46", "Se 0.07", "Se 0.07", "Se 0.06", "Se 0.06", "Se 0.06"], "Bader_charges_e": ["Ru +0.46", "H -0.05"], "one_electron_levels_in_the_gap_eV": {"HSE06": ["0.05: up, filled, 74% on Se, 16% on Ru, 9% on Pt", "1.01: up, empty, 54% on Se, 30% on Ru, 15% on Pt", "1.33: up, empty, 55% on Se, 30% on Ru, 15% on Pt", "1.76: up, empty, 62% on Se, 30% on Pt, 8% on Ru", "0.94: down, empty, 57% on Se, 28% on Ru, 15% on Pt", "1.20: down, empty, 53% on Se, 32% on Ru, 15% on Pt", "1.47: down, empty, 53% on Se, 33% on Ru, 14% on Pt", "1.82: down, empty, 62% on Se, 31% on Pt, 8% on Ru"], "r²SCAN+rVV10 with spin–orbit coupling": ["0.33: empty", "0.46: empty", "0.57: empty", "0.75: empty", "0.84: empty", "1.13: empty", "1.17: empty"]}, "charge_correction_eV": 2.94, "nearest_atoms": ["Ru 1.79 1.03 -0.32", "H -1.79 -1.03 2.67", "Se -0.82 -0.47 1.71", "Se -0.48 1.67 -1.13", "Se 1.20 -1.24 -1.13", "Se 3.31 1.91 -1.81", "Se 3.04 -0.28 1.33", "Se 1.28 2.77 1.33", "Se -2.49 -3.60 1.39", "Se -4.36 -0.35 1.39", "Pt 4.83 0.73 -0.14", "Pt 3.04 3.81 -0.14", "Pt -0.64 -2.46 0.19", "Pt -2.45 0.67 0.19", "Pt -0.61 3.85 0.08", "Pt 3.03 -2.45 0.08"], "next_states_found": [{"higher_by_eV": {"HSE06": 0.18}, "net_spin_μB": 1, "structure": "One Ru lies 0.32 Å along the normal and 0.68 Å sideways from a site of Pt, with 5 Se at 2.30, 2.45 (×2) and 2.49 (×2) Å and 2 Pt at 3.06 Å. From it, that site's other neighbours are 1 Se at 3.91 Å. One H lies 1.61 Å along the normal and 1.11 Å sideways from a site of Pt, with 1 Se at 1.48 Å. The sheet bends by 0.2 Å across the cell. The Ru and the H are 2.71 Å apart."}, {"higher_by_eV": {"HSE06": 0.25}, "net_spin_μB": 1, "structure": "One Ru lies 0.13 Å along the normal and 0.45 Å sideways from a site of Pt, with 6 Se at 2.32, 2.44, 2.50, 2.54 (×2) and 2.78 Å and 1 Pt at 3.16 Å. One H lies 1.37 Å beyond the sheet's outer plane of atoms, in line with a site of Se along the normal, with 1 Se at 1.49 Å. The Ru and the H are 3.90 Å apart."}]}, {"charge": 1, "method": "HSE06", "net_spin_μB": 2, "structure": "One Ru lies 0.08 Å along the normal and 0.30 Å sideways from a site of Pt, with 6 Se at 2.37, 2.49 (×2), 2.55 (×2) and 2.66 Å. One H lies 1.36 Å beyond the sheet's outer plane of atoms, in line with a site of Se along the normal, with 1 Se at 1.48 Å. The Ru and the H are 3.75 Å apart.", "largest_moments_μB": ["Ru 1.13", "Se 0.12", "Se 0.11", "Se 0.11", "Se 0.08", "Se 0.08", "Se 0.06"], "Bader_charges_e": ["Ru +0.60", "H -0.03"], "one_electron_levels_in_the_gap_eV": {"HSE06": ["1.76: up, empty, 57% on Se, 30% on Pt, 11% on Ru", "1.10: down, empty, 45% on Se, 41% on Ru, 13% on Pt", "1.14: down, empty, 44% on Ru, 43% on Se, 13% on Pt", "1.84: down, empty, 57% on Se, 34% on Pt, 7% on Ru"], "r²SCAN+rVV10 with spin–orbit coupling": ["0.02: filled", "0.11: filled", "0.67: empty", "0.76: empty", "0.90: empty", "1.03: empty"]}, "charge_correction_eV": 0.76, "nearest_atoms": ["Ru 1.10 0.64 -0.08", "H -1.10 -0.64 2.67", "Se -0.91 -0.52 1.21", "Se 2.76 1.59 -1.47", "Se 0.88 -1.61 -1.26", "Se -0.95 1.57 -1.26", "Se 0.86 2.66 1.35", "Se 2.73 -0.59 1.35", "Pt -0.98 -2.72 0.05", "Pt -2.85 0.51 0.05", "Pt 2.69 3.68 -0.04", "Pt 4.53 0.49 -0.04", "Pt -1.00 3.70 0.03", "Pt 2.71 -2.71 0.03", "Se -2.84 -3.79 1.33", "Se -4.70 -0.56 1.33"], "next_states_found": [{"higher_by_eV": {"HSE06": 0.04}, "net_spin_μB": 2, "structure": "One Ru lies 0.22 Å along the normal and 0.40 Å sideways from a site of Pt, with 5 Se at 2.33 and 2.49 (×4) Å and 2 Pt at 3.35 Å. From it, that site's other neighbours are 1 Se at 3.26 Å. One H lies 1.26 Å beyond the sheet's outer plane of atoms, leaning from its nearest atom, with 1 Se at 1.48 Å. The sheet bends by 0.1 Å across the cell. The Ru and the H are 4.71 Å apart."}, {"higher_by_eV": {"HSE06": 0.09}, "net_spin_μB": 0, "structure": "One Ru lies 0.08 Å along the normal and 0.35 Å sideways from a site of Pt, with 6 Se at 2.39, 2.42, 2.47, 2.54 (×2) and 2.64 Å and 1 Pt at 3.14 Å. One H lies 1.38 Å beyond the sheet's outer plane of atoms, leaning from its nearest atom, with 1 Se at 1.48 Å. The Ru and the H are 3.71 Å apart."}]}, {"charge": 0, "method": "HSE06", "net_spin_μB": 1, "structure": "One Ru lies 0.08 Å along the normal and 0.06 Å sideways from a site of Pt, with 6 Se at 2.48 (×2), 2.49 (×2) and 2.55 (×2) Å. One H lies 1.35 Å beyond the sheet's outer plane of atoms, leaning from its nearest atom, with 1 Se at 1.48 Å. The Ru and the H are 3.60 Å apart.", "largest_moments_μB": ["Ru 0.85"], "Bader_charges_e": ["Ru +0.57", "H -0.05"], "one_electron_levels_in_the_gap_eV": {"HSE06": ["0.10: down, filled, 76% on Se, 12% on Pt, 12% on Ru", "1.58: down, empty, 49% on Ru, 32% on Se, 18% on Pt"], "r²SCAN+rVV10 with spin–orbit coupling": ["0.05: filled", "0.32: empty"]}, "nearest_atoms": ["Ru 1.09 0.63 0.10", "H -1.09 -0.63 2.67", "Se -0.82 -0.47 1.22", "Se -0.81 1.64 -1.26", "Se 1.01 -1.52 -1.27", "Se 2.88 1.67 -1.25", "Se 2.95 -0.44 1.36", "Se 1.09 2.78 1.36", "Pt -0.84 -2.64 0.04", "Pt -2.70 0.60 0.04", "Pt 4.75 0.61 0.02", "Pt 2.90 3.81 0.02", "Pt 2.87 -2.58 0.04", "Pt -0.80 3.78 0.04", "Se -2.70 -3.70 1.33", "Se -4.55 -0.48 1.33"], "next_states_found": [{"higher_by_eV": {"HSE06": 0.16}, "net_spin_μB": 1, "structure": "One Ru lies 0.28 Å along the normal and 0.05 Å sideways from a site of Pt, with 1 H at 1.56 Å and 6 Se at 2.49, 2.51 (×2), 2.54 (×2) and 2.58 Å. One H lies 1.83 Å along the normal and 0.11 Å sideways from a site of Pt, with 1 Ru at 1.56 Å. The Ru and the H are 1.56 Å apart."}]}, {"charge": -1, "method": "HSE06", "net_spin_μB": 0, "structure": "One Ru lies 0.27 Å along the normal from a site of Pt, with 1 H at 1.55 Å and 6 Se at 2.49 (×3) and 2.55 (×3) Å. One H lies 1.81 Å along the normal from a site of Pt, with 1 Ru at 1.55 Å. The Ru and the H are 1.54 Å apart.", "Bader_charges_e": ["Ru +0.46", "H -0.00"], "one_electron_levels_in_the_gap_eV": {"HSE06": ["0.02: filled, 89% on Se, 7% on Pt", "0.22 (×2): filled, 66% on Se, 20% on Ru, 13% on Pt"], "r²SCAN+rVV10 with spin–orbit coupling": ["0.29 (×4): filled"]}, "charge_correction_eV": 0.75, "nearest_atoms": ["Ru 0.00 0.00 0.34", "H 0.00 0.00 1.88", "Se 0.00 2.26 1.40", "Se -1.95 -1.13 1.39", "Se 1.95 -1.13 1.39", "Se 1.80 1.04 -1.15", "Se 0.00 -2.07 -1.15", "Se -1.79 1.04 -1.16", "Pt -1.85 3.21 0.05", "Pt 1.86 -3.21 0.05", "Pt 3.71 -0.01 0.05", "Pt -1.86 -3.21 0.04", "Pt -3.70 -0.01 0.04", "Pt 1.85 3.21 0.05"], "next_states_found": [{"higher_by_eV": {"HSE06": 0.4}, "net_spin_μB": 0, "structure": "One Ru lies 0.06 Å along the normal and 0.05 Å sideways from a site of Pt, with 6 Se at 2.43, 2.48 (×3) and 2.53 (×2) Å. One H lies 1.30 Å beyond the sheet's outer plane of atoms, leaning from its nearest atom, with 1 Se at 1.49 Å. The Ru and the H are 3.58 Å apart."}]}], "lowest_neutral_shapes_of_the_search": [{"method": "r²SCAN+rVV10, roughly, in the small cell", "above_the_lowest_eV": 0.0, "net_spin_μB": 1, "structure": "One Ru lies 0.29 Å along the normal and 0.05 Å sideways from a site of Pt, with 1 H at 1.56 Å and 6 Se at 2.48, 2.51 (×2), 2.56 (×2) and 2.59 Å. One H lies 1.84 Å along the normal and 0.09 Å sideways from a site of Pt, with 1 Ru at 1.56 Å. The Ru and the H are 1.57 Å apart."}, {"method": "r²SCAN+rVV10, roughly, in the small cell", "above_the_lowest_eV": 0.07, "net_spin_μB": 1, "structure": "One Ru lies 0.08 Å along the normal and 0.07 Å sideways from a site of Pt, with 6 Se at 2.46, 2.48 (×3) and 2.55 (×2) Å. One H lies 1.36 Å beyond the sheet's outer plane of atoms, leaning from its nearest atom, with 1 Se at 1.49 Å. The Ru and the H are 3.66 Å apart."}, {"method": "r²SCAN+rVV10, roughly, in the small cell", "above_the_lowest_eV": 0.54, "net_spin_μB": 1, "structure": "One Ru lies on a site of Pt, with 6 Se at 2.47, 2.49, 2.51 (×2), 2.53 and 2.56 Å. One H lies 0.42 Å beyond the sheet's outer plane of atoms, leaning from its nearest atom, with 1 Se at 1.52 Å. Of the host's atoms, these have drawn apart: Pt–Se from 2.51 to 2.98 Å. The Ru and the H are 3.48 Å apart."}, {"method": "r²SCAN+rVV10, roughly, in the small cell", "above_the_lowest_eV": 0.79, "net_spin_μB": 3, "structure": "One Ru lies 0.11 Å along the normal and 0.18 Å sideways from a site of Pt, with 6 Se at 2.44, 2.48, 2.51, 2.54 (×2) and 2.59 Å. One H lies 1.25 Å from the sheet's middle plane, bridging two atoms, with 1 Se at 1.61 Å and 1 Pt at 1.78 Å. Of the host's atoms, these have drawn apart: Pt–Se from 2.51 to 3.23 Å. The Ru and the H are 3.23 Å apart."}], "run_times": ["r²SCAN+rVV10 single point in our DFT code (36 atoms): 16 s on 4 vCPUs (AMD EPYC).", "r²SCAN+rVV10 rough relaxations of the search, up to eight in turn, in our DFT code, 22 runs (37 atoms): 77 to 1,841 s each on 4 vCPUs (AMD EPYC 9755).", "relaxations with a learned potential, and not DFT (37 atoms): 6 s on one shared H100.", "r²SCAN+rVV10 single point in our DFT code, 6 runs (75 to 76 atoms): 33 to 215 s each on 16 vCPUs (AMD EPYC, AMD EPYC 9755, Intel Xeon Platinum 8488C).", "r²SCAN+rVV10 relaxation in our DFT code, 16 runs (76 atoms): 118 to 670 s each on 16 vCPUs (AMD EPYC 9755, Intel Xeon 6975P-C).", "HSE06 single point in our DFT code (75 atoms): 195 s on 16 vCPUs (AMD EPYC).", "HSE06 relaxation in our DFT code, 15 runs (76 atoms): 14 to 38 s each on one H100.", "HSE06 search for a lower electronic state in our DFT code, 6 runs (76 atoms): 38 to 70 s each on one H100.", "r²SCAN+rVV10 search for a lower electronic state in our DFT code, 7 runs (76 atoms): 336 to 955 s each on 16 vCPUs (AMD EPYC 9755).", "screened hybrid single point in our DFT code (75 atoms): 23 s on one H200.", "screened hybrid single point with a search for a lower electronic state in our DFT code, 4 runs (76 atoms): 47 to 112 s each on one H100.", "rev-vdW-DF2 single point in our DFT code (75 atoms): 33 s on 16 vCPUs (AMD EPYC).", "rev-vdW-DF2 relaxation with a search for a lower electronic state in our DFT code, 4 runs (76 atoms): 138 to 376 s each on 16 vCPUs (AMD EPYC 9755).", "r²SCAN+rVV10 spin–orbit single point in our DFT code (75 atoms): 12 s on one H100.", "r²SCAN+rVV10 spin–orbit single point with a search for a lower electronic state in our DFT code, 4 runs (76 atoms): 27 to 48 s each on one H100."]}